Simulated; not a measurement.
{"formula": "Pb5Bi17O23(PO4)5", "space_group": "Cm", "property": "refractive index and optical absorption", "method": {"name": "r²SCAN by independent particles, moved to HSE06's gap, without excitons, local fields, phonons or spin–orbit coupling", "program": "dft", "known_error": "In our tests on 54 crystals with direct gaps over 1.2 eV, it missed the refractive index measured below the gap by 3% on average, while Abbe numbers were about a quarter too high, and absorption near the edge was often only half the measured."}, "notes": ["If p, d or f levels of Pb and Bi form a band edge, spin–orbit coupling mixes them, which can brighten a weak or forbidden transition, though not one that parity forbids, and can shrink the spread between polarisations.", "The onsets share the error of HSE06's gap. In our tests on 56 compounds of Tl, Pb or Bi, HSE06 without spin–orbit coupling missed the measured gap by 0.5 eV on average, and was usually too wide.", "The remaining notes are on the crystal's structure and ground state.", "With spin–orbit coupling a gap in r²SCAN is usually too narrow, so it needn't be nearer the real one than the gap without."], "caution": "Some of these results are doubtful; see the notes after them.", "structure": {"cell": {"a": 15.909, "b": 16.577, "c": 11.402, "beta": 133.15}, "sites": [["Pb", "2a", 0, 0, 0], ["Pb", "2a", 0.0103, 0, 0.6777], ["Pb", "2a", 0.3492, 0, 0.3387], ["Pb", "4b", 0.3495, 0.3315, 0.6906], ["Bi", "2a", 0.0179, 0, 0.3493], ["Bi", "2a", 0.3429, 0, 0.0021], ["Bi", "2a", 0.3667, 0, 0.682], ["Bi", "2a", 0.6887, 0, 0.6781], ["Bi", "2a", 0.705, 0, 0.3804], ["Bi", "4b", 0.0327, 0.3299, 0.6779], ["Bi", "4b", 0.0402, 0.3222, 0.0323], ["Bi", "4b", 0.1798, 0.1449, 0.0158], ["Bi", "4b", 0.1935, 0.1547, 0.3667], ["Bi", "4b", 0.3605, 0.3243, 0.3601], ["Bi", "4b", 0.3657, 0.3303, 0.0312], ["P", "2a", 0.6957, 0, 0.0472], ["P", "4b", 0.0054, 0.3422, 0.3241], ["P", "4b", 0.1927, 0.1534, 0.7077], ["O", "2a", 0.1925, 0, 0.4543], ["O", "2a", 0.2338, 0, 0.0428], ["O", "2a", 0.5934, 0, 0.8627], ["O", "2a", 0.7937, 0, 0.6286], ["O", "2a", 0.811, 0, 0.0895], ["O", "4b", 0.012, 0.0936, 0.2102], ["O", "4b", 0.0175, 0.0934, 0.841], ["O", "4b", 0.0281, 0.2687, 0.2669], ["O", "4b", 0.0629, 0.2788, 0.8821], ["O", "4b", 0.0787, 0.131, 0.5387], ["O", "4b", 0.114, 0.3939, 0.4447], ["O", "4b", 0.1893, 0.2392, 0.7568], ["O", "4b", 0.1912, 0.4242, 0.1233], ["O", "4b", 0.1961, 0.0899, 0.208], ["O", "4b", 0.1963, 0.2594, 0.2253], ["O", "4b", 0.2057, 0.0948, 0.829], ["O", "4b", 0.2965, 0.1412, 0.7255], ["O", "4b", 0.3077, 0.411, 0.8448], ["O", "4b", 0.3339, 0.4113, 0.4705], ["O", "4b", 0.3783, 0.0898, 0.5592], ["O", "4b", 0.4078, 0.2588, 0.5558], ["O", "4b", 0.4108, 0.1061, 0.1718], ["O", "4b", 0.4614, 0.2929, 0.9797], ["O", "4b", 0.4543, 0.1827, 0.3951]], "relaxed_in": "r²SCAN", "starting_structure": "a calculated one from the Materials Project"}, "values": {"refractive_index_at_long_wavelengths": 2.18, "electronic_permittivity": 4.73, "refractive_index_at_589_nm": 2.25, "refractive_index_at_589_nm_by_polarisation": {"along a": 2.24, "along b": 2.26, "perpendicular to the ab plane": 2.26}, "birefringence_at_long_wavelengths": 0.021, "birefringence_at_589_nm": 0.024, "abbe_number": 22, "onset_of_direct_absorption_at_1_per_μm_eV": 4.12, "onset_above_band_gap_eV": 0.43, "onset_of_direct_absorption_at_10_per_μm_eV": 4.44, "direct_absorption_at_589_nm_per_μm": 0, "efficiency_of_an_ideal_solar_cell_0.5_μm_thick_by_direct_absorption_percent": 0.0}, "ground_state": {"method": "r²SCAN", "program": "dft", "energy_above_hull_meV_per_atom": 11, "magnetic_order": "none"}, "notes_on_the_results": {"notes": ["Every transition is moved up by 0.66 eV, which makes the least direct gap 3.74 eV, as in HSE06. The band gap in HSE06 is 3.69 eV, and without phonons nothing is absorbed between the two.", "The transition across r²SCAN's least direct gap, at Γ, is weak: its Kane energy 2|p|²/m is 0.10 eV, as a mean over polarisations. The first transition at that point whose mean Kane energy is 1 eV or more lies 0.94 eV higher.", "Direct absorption that is under 1 per μm, but can still matter in a thick piece, begins at the least direct gap of 3.74 eV.", "Some polarisation reaches 1 per μm at 4.05 eV, and at 4.16 eV all of them do, a spread of 0.11 eV. The first polarisation lies at 4° from a and the last nearly perpendicular to the ab plane, 89° apart.", "Up to 11 eV, the mean ε₂, smoothed by 0.1 eV, has a peak of 6.9 at 7.6 eV.", "Spin–orbit coupling, which is left out, narrows the least direct gap by 0.27 eV, and may move the onsets by as much.", "The remaining notes are on the crystal's structure and ground state.", "The crystal's relaxation moved far from the starting structure.", "The ground state's band edges weren't searched for again with spin–orbit coupling, so its gap with that may be too wide.", "Without spin–orbit coupling, a wide gap in r²SCAN of an oxide of Bi is typically within about 10% of the measured edge of absorption."]}, "run_times": {"this_property": ["HSE06 single point with band energies (70 atoms, 4 k-points, bands at 5 k-points): 2.3 min on 32 vCPUs (Intel Xeon).", "r²SCAN single point with independent-particle optics (70 atoms, 16 k-points, 529 bands, k·p interpolation between the k-points): 1.9 min on 16 vCPUs (AMD EPYC).", "r²SCAN single point with independent-particle optics (70 atoms, 16 k-points, 1 k-point for the optics, 113 empty bands): 67 s on 16 vCPUs (AMD EPYC).", "Together these used 2.0 vCPU-hours."]}}